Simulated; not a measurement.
{"formula": "RbCrP2SeS6", "space_group": "C2", "property": "magnetic ground state among collinear orders", "method": {"name": "r²SCAN+rVV10", "program": "dft", "known_error": "On insulators without a U in our tests, it told rightly whether a magnet has a net moment or is an antiferromagnet in 124 of 135, missed measured ordered moments by 0.4 μB on average, and gave an order to 9 of 22 that really have none. Its competing phases and elements may have used any of our builds. Put on one zero, their energies agreed within 0.13 meV per atom in nine of ten, but about one magnetic run in fifty ended in another state."}, "notes": ["The moments are spins alone, and a site's is that within a sphere whose radius is about 0.4 of its atom's shortest bond.", "Without a U, the gap in r²SCAN+rVV10 of a compound with moments on an open d shell can be several times too narrow."], "caution": "Some of these results are doubtful; see the notes after them.", "values": {"magnetic_order": "antiferromagnetic", "kind_of_order_is_decided_in_this_method": true, "net_moment_μB_per_formula_unit": 0.0, "site_moments_μB": {"Cr": [2.72, -2.72]}, "list_of_orders": [{"order": "the ground state's order (spins opposed in all of the Cr–Cr pairs at 6.46 Å and all at 6.53 Å)", "energy_meV_per_magnetic_atom": -7.3}, {"order": "spins opposed in all of the Cr–Cr pairs at 6.46 Å and none at 6.53 Å", "energy_meV_per_magnetic_atom": -7.3}, {"order": "spins opposed in half of the Cr–Cr pairs at 6.46 Å and none at 6.53 Å", "energy_meV_per_magnetic_atom": -5.1}, {"order": "spins opposed in half of the Cr–Cr pairs at 6.46 Å and all at 6.53 Å", "energy_meV_per_magnetic_atom": -4.8}, {"order": "parallel spins", "energy_meV_per_magnetic_atom": 0}]}, "structure": {"cell": {"a": 8.735, "b": 9.525, "c": 6.526, "beta": 97.03}, "sites": [["Rb", "2a", 0, 0, 0], ["Cr", "2b", 0, 0.6174, 0.5], ["P", "4c", 0.206, 0.2689, 0.5805], ["Se", "2b", 0, 0.122, 0.5], ["S", "4c", 0.1436, 0.444, 0.7221], ["S", "4c", 0.1556, 0.6465, 0.2207], ["S", "4c", 0.1787, 0.7893, 0.6683]], "relaxed_in": "r²SCAN+rVV10", "starting_structure": "a calculated one from the Open Quantum Materials Database"}, "ground_state": {"method": "r²SCAN+rVV10", "program": "dft", "energy_above_hull_meV_per_atom": 1}, "notes_on_the_results": {"notes": ["By their coarse meshes of k-points, the list's energies can be several meV off.", "Spins are opposed in all of the Cr–Cr pairs at 6.46 Å and in all at 6.53 Å. With its spins parallel, the net moment is 3.00 μB per formula unit, which counts the spin outside the spheres too.", "This is the lowest state found from seven collinear starts. The list's distances and energies, per Cr, are from rougher runs with fewer k-points, on the structure relaxed from parallel spins. With the full k-points, and relaxed only where that promised a gain, this state lies 7.1 meV per Cr below parallel spins. Relaxing this order promised next to no gain, so its structure is the one to which the parallel start relaxed. The list leaves out further states, from +0.2 up."]}}